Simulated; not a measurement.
{"formula": "BaHgSe2", "space_group": "Pmc2_1", "property": "point defect", "of": {"defect": "Se vacancy", "site": ["Se", "2a", 0, 0.2263, 0.621]}, "method": {"name": "HSE06 supercell at one k-point, with the atoms held where r²SCAN+rVV10 left them after a search in PBEsol, and corrected for its size", "program": "VASP 6.6.1, with our DFT code for the band gap and the permittivities, and pydefect 0.10.1 for the correction", "known_error": "Seven anion vacancies' levels were 0.5 eV from measured ones on average."}, "notes": ["Charges from +2 to −2 were calculated, in a supercell of 64 atoms whose images lie 11.6 Å apart. There, at one mean-value k-point, away from Γ, VASP relaxed 15 defect structures with PBEsol, and then, with r²SCAN+rVV10, the best at each charge that the defect held. A relaxation stops, often at its first step in the second functional, once it is predicted to gain under 4 meV more in the first or 8 meV in the second, and that gain is counted. One that runs out of steps may have up to 50 meV left. The size correction (after Kumagai and Oba) uses a static permittivity of 13.6 to 16.4 by axis. Of three sites it is on the one that is lowest at a charge of +2, by 0.29 and 0.82 eV in PBEsol. Its other charges were started only there, and on another site its levels may differ. Of the four sites that Se has, only three were calculated.", "The remaining notes are on the crystal's structure and ground state.", "Without spin–orbit coupling, a narrow gap in r²SCAN+rVV10 of a compound of Sb, Te, Hg or Tl can be too wide as well as too narrow."], "structure": {"cell": {"a": 4.374, "b": 14.906, "c": 7.608}, "sites": [["Ba", "2a", 0, 0.1012, 0], ["Ba", "2a", 0, 0.3916, 0.3201], ["Hg", "2b", 0.5, 0.1433, 0.5066], ["Hg", "2b", 0.5, 0.3515, 0.8395], ["Se", "2a", 0, 0.2263, 0.621], ["Se", "2b", 0.5, 0.0164, 0.2755], ["Se", "2b", 0.5, 0.2603, 0.1116], ["Se", "2b", 0.5, 0.4701, 0.6113]], "relaxed_in": "r²SCAN+rVV10", "starting_structure": "a measured one from the Crystallography Open Database"}, "values": {"host_band_gap_eV": 1.56, "stable_charges": [2, 0, -2], "further_charges_may_be_stable": true, "transition_levels": [{"charges": "+2/0", "above_valence_band_eV": 1.18, "below_conduction_band_eV": 0.39}, {"charges": "0/-2", "above_valence_band_eV": 1.19, "below_conduction_band_eV": 0.37}]}, "ground_state": {"method": "r²SCAN+rVV10", "program": "our DFT code", "energy_above_hull_meV_per_atom": 0, "magnetic_order": "none"}, "notes_on_the_results": {"notes": ["VASP then ran HSE06 on five of the defect's structures and on the perfect cell, with the atoms held. Those are the states that were stable in r²SCAN or might become so, and the hybrid hasn't tested any other charge. The valence-band top is the perfect cell's highest level, moved by r²SCAN's step from its k-point to the true top, and the gap of 1.6 eV is HSE06's by our DFT code. These values leave out spin–orbit coupling, which narrows the ground state's gap by 0.08 eV.", "As the Fermi level rises through the gap, the defect's charge goes from +2 to 0, then −2. (+2/0) lies 1.18 eV above the valence-band top and 0.39 eV below the conduction-band bottom. It takes more than one electron at once (negative U), and there the charge +1 lies 0.25 eV higher. (0/−2) lies 1.19 eV above the valence-band top and 0.37 eV below the conduction-band bottom. It takes more than one electron at once, but there the charge −1 lies 0.09 eV higher, so near that a negative U isn't shown.", "Counting from the valence-band top, the study from r²SCAN+rVV10's energies, in the same gap, has (+2/0) at 1.01 eV; (0/−2) at 1.12 eV.", "At a charge of +2, its 2 nearest Hg (at first 2.66 Å away) move about 0.9 Å outwards. At a charge of 0, its 2 nearest Hg (at first 2.66 Å away) move by 0.5 to 0.8 Å inwards. At a charge of −2, its 2 nearest Hg (at first 2.66 Å away) move about 0.85 Å inwards."]}, "run_times": {"this_property": ["Our DFT code, r²SCAN single point, 2 runs (16 atoms): 19 s (24 k-points) and 53 s (80 k-points) on 4 vCPUs (AMD EPYC).", "Our DFT code, r²SCAN single point with band energies (16 atoms, 24 k-points, bands at 44 k-points): 22 s on 16 vCPUs (Intel Xeon).", "Our DFT code, r²SCAN single point with band energies, 2 runs (16 atoms, 24 k-points): 22 s (bands at 7 k-points) and 26 s (bands at 8 k-points) on 4 vCPUs (AMD EPYC).", "Our DFT code, HSE06 single point with band energies (16 atoms, 30 k-points, bands at 2 k-points): 3.6 min on 32 vCPUs (Intel Xeon).", "Our DFT code, r²SCAN single point with band energies (16 atoms, 40 k-points, bands at 4 k-points): 28 s on 4 vCPUs (AMD EPYC).", "Our DFT code, r²SCAN DFPT Γ-point phonons, permittivity and Born charges with their ground state (16 atoms, 60 k-points, 180-point k-mesh for the density and further k-points of its own for the field's response): 4.5 min on 16 vCPUs (AMD EPYC).", "pydefect, finite-size charge corrections, 20 runs: 2 to 4 s each on 4 vCPUs (AMD EPYC), summing to 50 s.", "Its runs, timed or not, include those on the perfect crystal, and the semilocal search for the defect's structures."]}}